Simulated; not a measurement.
{"formula": "GdY2Rh2PdTl3", "space_group": "Amm2", "property": "relaxed structure and formation energy", "method": {"name": "r²SCAN", "program": "our DFT code", "known_error": "On alloys and other crystals with few anions or none in our tests, it missed measured formation enthalpies by 0.05 eV per atom and volumes by 1.5% on average. Its competing phases and elements may have used any of our builds. Put on one zero, their energies agreed within 0.13 meV per atom in nine of ten, but about one magnetic run in fifty ended in another state."}, "notes": ["A learned potential took the relaxation's first steps, and DFT finished it. No distortion of lower symmetry was looked for, except any that an order of spins or orbitals brings, so the crystal may be unstable against one.", "The values with spin–orbit coupling rest on a further run, with no atom moved and the spins started along c. All the others leave it out. In our tests on six compounds, our DFT code and VASP differed by 0.01 eV per atom on average in the coupling's effect on the formation energy.", "The hull is built from a list of measured and predicted phases of these elements, in the same method. Most of those were relaxed by a learned potential and then loosely by DFT, which in a few left the potential's cell as it was.", "In our tests the cohesive energies of 22 transition metals missed by 0.4 eV per atom on average, and a compound carries its elements' errors in proportion.", "Without spin–orbit coupling, which lowers free atoms of Tl, Pb, Bi and Po, the cohesive energy is too high.", "The states at the Fermi level are averaged over about 0.1 eV.", "A label such as Tl1 counts that element's sites, in the structure's order.", "Our list of phases has no other structure of this formula, so none was compared.", "r²SCAN can choose the wrong magnetic order in a metal."], "caution": "Some of these results are doubtful; see the notes after them.", "structure": {"cell": {"a": 3.827, "b": 13.279, "c": 7.736}, "sites": [["Gd", "2a", 0, 0, 0], ["Y", "4d", 0, 0.203, 0.3878], ["Rh", "4e", 0.5, 0.1637, 0.0899], ["Pd", "2a", 0, 0, 0.5949], ["Tl", "2b", 0.5, 0, 0.3299], ["Tl", "4e", 0.5, 0.1352, 0.7222]], "relaxed_in": "r²SCAN", "before_relaxation": {"source": "a calculated one from the Open Quantum Materials Database", "space_group": "Amm2", "cell": {"a": 3.853, "b": 13.385, "c": 7.753}, "sites": [["Gd", "2a", 0, 0, 0], ["Y", "4d", 0, 0.2032, 0.3873], ["Rh", "4e", 0.5, 0.165, 0.0906], ["Pd", "2a", 0, 0, 0.5937], ["Tl", "2b", 0.5, 0, 0.3289], ["Tl", "4e", 0.5, 0.134, 0.7229]]}}, "values": {"formation_energy_eV_per_atom": -0.655, "energy_above_hull_meV_per_atom": 0, "cohesive_energy_eV_per_atom": 4.38, "band_gap_eV": 0.0, "states_at_fermi_level_per_eV_per_atom": 0.59, "unenhanced_sommerfeld_coefficient_mJ_per_K2_per_mol_of_atoms": 1.4, "density_g_per_cm3": 10.65, "volume_Å3_per_atom": 21.84, "magnetic_order": "ferromagnetic", "kind_of_order_is_decided_in_this_method": false, "net_moment_μB_per_formula_unit": 7.23, "formation_energy_with_spin_orbit_eV_per_atom": -0.686, "band_gap_with_spin_orbit_eV": 0.0, "states_at_fermi_level_with_spin_orbit_per_eV_per_atom": 0.57, "dimensions_of_bonding": 3, "is_polar": true, "nearest_neighbours_Å": {"Pd–Tl": 2.8, "Rh–Tl": 2.86, "Gd–Rh": 2.98, "Y–Rh": 3.04}, "neighbours": {"Gd": "4 Rh at 2.98 Å, 1 Pd at 3.13 Å and 6 Tl (2 at 3.19 and 4 at 3.39 Å)", "Y": "4 Rh at 3.04 Å, 1 Pd at 3.14 Å and 6 Tl (2 at 3.15 and 4 at 3.34 Å)", "Rh": "3 Tl (2 at 2.86 and 1 at 2.87 Å), 2 Gd at 2.98 Å and 4 Y at 3.04 Å", "Pd": "6 Tl at 2.80 Å, 1 Gd at 3.13 Å and 2 Y at 3.14 Å", "Tl1": "2 Pd at 2.80 Å, 2 Rh at 2.86 Å, 2 Gd at 3.19 Å and 4 Y at 3.34 Å", "Tl2": "2 Pd at 2.80 Å, 2 Rh at 2.86 and 2.87 Å, 4 Y (2 at 3.15 and 2 at 3.34 Å) and 2 Gd at 3.39 Å"}, "shortest_distances_of_other_pairs_Å": {"Tl–Tl": 3.53, "Gd–Gd": 3.83, "Y–Y": 3.83, "Rh–Rh": 3.83, "Pd–Pd": 3.83}, "lowest_mixture_of_other_formulas": [{"formula": "GdRhTl", "space_group": "P-62m", "share_of_atoms": 0.333, "formation_energy_eV_per_atom": -0.597, "structure_is_by_analogy": true}, {"formula": "YPdTl", "space_group": "P-62m", "share_of_atoms": 0.333, "formation_energy_eV_per_atom": -0.726, "structure_is_from": "the Materials Project"}, {"formula": "YRhTl", "space_group": "P-62m", "share_of_atoms": 0.333, "formation_energy_eV_per_atom": -0.629, "structure_is_by_analogy": true}], "energy_above_that_mixture_meV_per_atom": -5}, "notes_on_the_results": {"notes": ["Another state ties with parallel spins, which are shown by convention.", "The formation energy is relative to ferromagnetic hcp Gd, hcp Y (ferromagnetic in r²SCAN, unlike the real metal; the moments lower that metal by about 40 meV per Y atom), fcc Rh, fcc Pd (ferromagnetic in r²SCAN, unlike the real metal; the moments lower that metal by about 10 meV per Pd atom) and hcp Tl.", "The magnetic order is undecided, since the lowest states are too close to rank with confidence."]}, "run_times": {"relaxation_and_ground_state": ["The learned potential PET-OMat, first guess at the structure, which DFT may not use (9 atoms): 12 s on 4 vCPUs (Intel Xeon).", "Our DFT code, r²SCAN single point, 5 runs (9 atoms, spin-polarised): from 11 s (54 k-points) to 21 s (288 k-points, light settings) on 4 vCPUs (AMD EPYC), summing to 79 s.", "Our DFT code, r²SCAN single point, 9 runs (spin-polarised): from 12 s (18 atoms, 90 k-points, light settings) to 2.7 min (18 atoms, 320 k-points) on 16 vCPUs, summing to 7.7 min.", "Our DFT code, r²SCAN relaxation, 2 runs (spin-polarised): 40 s (9 atoms, 180 k-points, 5 steps) and 1.8 min (18 atoms, 320 k-points, 4 steps) on 16 vCPUs (Intel Xeon).", "Our DFT code, r²SCAN single point with band energies (9 atoms, 640 k-points, bands at 211 k-points, spin-polarised): 45 s on 16 vCPUs (Intel Xeon).", "Our DFT code, r²SCAN single point with density of states (9 atoms, 128 k-points, 1,024-point k-mesh for the density of states, spin-polarised): 40 s on 16 vCPUs (Intel Xeon).", "Our DFT code, r²SCAN+SOC single point with density of states (9 atoms, 128 k-points, 1,024-point k-mesh for the density of states): 43 s on 16 vCPUs (AMD EPYC).", "Together these used 3.4 vCPU-hours."]}}